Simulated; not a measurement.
{"formula": "RbCoVCl6", "space_group": "C2", "property": "magnetic ground state among collinear orders", "method": {"name": "r²SCAN+U+rVV10 (U = 2.3 eV on Co and 1 eV on V)", "program": "dft", "known_error": "On oxides and halides with a U in our tests, it told rightly whether a magnet has a net moment or is an antiferromagnet in 158 of 184, missed measured ordered moments by 0.3 μB on average, and gave an order to 10 of 11 that really have none. Its competing phases and elements may have used any of our builds. Put on one zero, their energies agreed within 0.13 meV per atom in nine of ten, but about one magnetic run in fifty ended in another state."}, "notes": ["The moments are spins alone, and a site's is that within a sphere whose radius is about 0.4 of its atom's shortest bond.", "A label such as Cl3 counts that element's sites, in the structure's order.", "The crystal's structure is within 0.1 Å of space group P312.", "In our tests on five chlorides and bromides, the gap in r²SCAN with a U was up to 1.5 eV too narrow.", "With a U, an order of the d orbitals can distort a crystal far more than it really does."], "caution": "Some of these results are doubtful; see the notes after them.", "structure": {"cell": {"a": 6.265, "b": 10.844, "c": 7.261, "beta": 90.53}, "sites": [["Rb", "2a", 0, 0, 0], ["Co", "2b", 0, 0.6675, 0.5], ["V", "2b", 0, 0.3326, 0.5], ["Cl", "4c", 0.1226, 0.4977, 0.6937], ["Cl", "4c", 0.1795, 0.1877, 0.691], ["Cl", "4c", 0.187, 0.8189, 0.6886]], "relaxed_in": "r²SCAN+U+rVV10 (U = 2.3 eV on Co and 1 eV on V)", "starting_structure": "a calculated one from the Alexandria database"}, "values": {"magnetic_order": "ferrimagnetic", "kind_of_order_is_decided_in_this_method": false, "net_moment_μB_per_formula_unit": 1.0, "magnetisation_T": 0.047, "site_moments_μB": {"Co": 2.67, "V": -1.75, "Cl3": 0.04, "Cl2": 0.05, "Cl1": 0.04}, "list_of_orders": [{"order": "spins opposed in all of the Co–V pairs at 3.61 Å, all at 3.63 Å and all of the Co–Co pairs at 7.26 Å", "energy_meV_per_magnetic_atom": -3.8}, {"order": "the ground state's order (spins opposed in all of the Co–V pairs at 3.61 Å, all at 3.63 Å and none of the Co–Co pairs at 7.26 Å)", "energy_meV_per_magnetic_atom": -3.8}, {"order": "spins opposed in all of the Co–V pairs at 3.61 Å, none at 3.63 Å and all of the Co–Co pairs at 7.26 Å", "energy_meV_per_magnetic_atom": -3.4}, {"order": "parallel spins", "energy_meV_per_magnetic_atom": 0}]}, "ground_state": {"method": "r²SCAN+U+rVV10", "program": "dft", "energy_above_hull_meV_per_atom": 32}, "notes_on_the_results": {"notes": ["By their coarse meshes of k-points, the list's energies can be several meV off.", "The crystal's relaxation began in space group P312 with 9 atoms in the primitive cell, and didn't keep that symmetry.", "The magnetic order is undecided, since the lowest states are too close to rank with confidence. One of them has opposed spins and no net moment, and the values are for another. Spins are opposed in all of the Co–V pairs at 3.61 Å and in all at 3.63 Å.", "This is the lowest state found from 13 collinear starts. The list's distances and energies, per Co or V atom, are from rougher runs with fewer k-points, on the structure relaxed from parallel spins. With the two compared states relaxed and with the full k-points, this state lies 3.9 meV per Co or V atom below parallel spins. The list leaves out further states, from −3.4 up.", "The electrons with a U may settle in several states, and this is the lowest that a search found in this cell. The orbitals with a U have less symmetry than the starting structure, and the atoms were free to follow. A run that starts from free atoms' orbitals, with high parallel spins, ends instead in a metal. That lies 146 meV per atom above the lowest state that a search of the orbitals finds, with both on a starting guess that a learned potential had relaxed and DFT hadn't."]}}